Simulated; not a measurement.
{"formula": "C2H7CoO8P", "space_group": "P2_1/c", "property": "relaxed structure and formation energy", "method": {"name": "r²SCAN+U+rVV10 (U = 2.3 eV on Co)", "program": "dft", "known_error": "On molecular and organic crystals with hydrogen in our tests, none with a Hubbard U, it put 14 formation energies 0.1 eV per atom below their measured enthalpies, and made volumes 5% too small, on average. Its competing phases and elements may have used any of our builds. Put on one zero, their energies agreed within 0.13 meV per atom in nine of ten, but about one magnetic run in fifty ended in another state."}, "notes": ["The hull is built from a list of measured and predicted phases of these elements, in the same method. Most of those were relaxed by a learned potential and then loosely by DFT, which in a few left the potential's cell as it was.", "The energies of the metals with a U, and of O₂, F₂ and Cl₂, each have a shift that is fitted to measured formation enthalpies.", "The formation energy leaves out zero-point energy, which matters with so much hydrogen.", "An organic compound can lie far above the hull and still keep, since its bonds change only over high barriers.", "The groups are judged by their atoms' distances, and leave out bonds to metals.", "A label such as H1 counts that element's sites, in the structure's order.", "Our list of phases has no other structure of this formula, so none was compared.", "In our tests on oxides, the gap in r²SCAN with a U missed measured ones by 0.5 eV on average, and was about as often too wide as too narrow.", "r²SCAN+U+rVV10 can choose the wrong magnetic order, or give one to a crystal that really has none."], "caution": "Some of these results are doubtful; see the notes after them.", "structure": {"cell": {"a": 5.627, "b": 15.273, "c": 7.739, "beta": 108.85}, "sites": [["Co", "4e", 0.2275, 0.1341, 0.4779], ["H", "4e", 0.0083, 0.7237, 0.7522], ["H", "4e", 0.0384, 0.5696, 0.8269], ["H", "4e", 0.2193, 0.6306, 0.9758], ["H", "4e", 0.2167, 0.699, 0.4945], ["H", "4e", 0.2696, 0.0704, 0.9973], ["H", "4e", 0.4577, 0.5195, 0.1435], ["H", "4e", 0.4545, 0.5574, 0.7179], ["C", "4e", 0.1395, 0.5751, 0.3589], ["C", "4e", 0.2094, 0.671, 0.3627], ["P", "4e", 0.4787, 0.1824, 0.166], ["O", "4e", 0.024, 0.0453, 0.2823], ["O", "4e", 0.0335, 0.7162, 0.2141], ["O", "4e", 0.0489, 0.6274, 0.8861], ["O", "4e", 0.2593, 0.5304, 0.4946], ["O", "4e", 0.2774, 0.1371, 0.0018], ["O", "4e", 0.4227, 0.2219, 0.6662], ["O", "4e", 0.4488, 0.044, 0.6552], ["O", "4e", 0.5028, 0.1356, 0.3458]], "relaxed_in": "r²SCAN+U+rVV10 (U = 2.3 eV on Co)", "before_relaxation": {"source": "a measured one from the Crystallography Open Database", "space_group": "P2_1/c", "cell": {"a": 5.678, "b": 15.469, "c": 7.846, "beta": 109.52}, "sites": [["Co", "4e", 0.2282, 0.1355, 0.4758], ["H", "4e", 0.02, 0.736, 0.751], ["H", "4e", 0.036, 0.5771, 0.848], ["H", "4e", 0.191, 0.6308, 0.963], ["H", "4e", 0.225, 0.6933, 0.478], ["H", "4e", 0.267, 0.083, 0.996], ["H", "4e", 0.453, 0.508, 0.143], ["H", "4e", 0.471, 0.5564, 0.75], ["C", "4e", 0.1407, 0.5758, 0.3563], ["C", "4e", 0.2154, 0.6709, 0.3622], ["P", "4e", 0.475, 0.1817, 0.1643], ["O", "4e", 0.0235, 0.0472, 0.2845], ["O", "4e", 0.0373, 0.7165, 0.2145], ["O", "4e", 0.0447, 0.6264, 0.891], ["O", "4e", 0.2593, 0.5312, 0.4911], ["O", "4e", 0.2781, 0.136, 0.0009], ["O", "4e", 0.4157, 0.2239, 0.6589], ["O", "4e", 0.4515, 0.0452, 0.6528], ["O", "4e", 0.4972, 0.1368, 0.3422]]}}, "values": {"formation_energy_eV_per_atom": -1.247, "energy_above_hull_meV_per_atom": 90, "band_gap_eV": 3.79, "gap_is_direct": true, "least_direct_gap_eV": 3.79, "density_g_per_cm3": 2.63, "volume_Å3_per_atom": 8.28, "magnetic_order": "antiferromagnetic", "kind_of_order_is_decided_in_this_method": false, "net_moment_μB_per_formula_unit": 0.0, "covalent_groups_of_non_metals_per_formula_unit": {"C2H3O6P": 1, "H2O": 2}, "dimensions_of_bonding": 2, "is_polar": false, "nearest_neighbours_Å": {"H–O": 0.98, "H–C": 1.09, "C–O": 1.25, "P–O": 1.5, "Co–O": 2.02}, "neighbours": {"Co": "6 O at 2.02 to 2.14 Å [CoO₆ octahedron, angles 77 to 102°]", "H1, H2, H6 and H7": "1 O at 0.98 to 0.99 Å, facing 1 O at 1.77 to 1.79 Å (O–H···O 154 to 172°)", "H3 and H5": "1 O at 0.99 to 1.02 Å, facing 1 O at 1.54 to 1.72 Å (O–H···O 172 to 179°)", "H4": "1 C at 1.09 Å", "C1": "2 O at 1.25 and 1.26 Å (125° apart) and 1 C at 1.51 Å", "C2": "1 H at 1.09 Å, 1 O at 1.43 Å, 1 C at 1.51 Å (O–C–C 110°) and 1 P at 1.85 Å", "P": "3 O (1 at 1.50, 1 at 1.53 and 1 at 1.56 Å) and 1 C at 1.85 Å", "O1": "1 C at 1.26 Å and 1 Co at 2.08 Å (C–O–Co 118°)", "O2": "1 H at 0.99 Å, 1 C at 1.43 Å and 1 Co at 2.13 Å (C–O–Co 115°)", "O3 and O7": "2 H at 0.98 to 0.99 Å (106° apart) and 1 Co at 2.06 to 2.14 Å", "O4": "1 C at 1.25 Å", "O5": "1 H at 1.02 Å and 1 P at 1.56 Å", "O6 and O8": "1 P at 1.50 to 1.53 Å and 1 Co at 2.02 to 2.11 Å (P–O–Co 126 to 135°)"}, "lowest_mixture_of_other_formulas": [{"formula": "Co(H2PO4)2·2H2O", "space_group": "P2_1/c", "share_of_atoms": 0.553, "formation_energy_eV_per_atom": -1.596, "structure_is_from": "the Materials Project"}, {"formula": "H2O", "space_group": "R-3", "share_of_atoms": 0.237, "formation_energy_eV_per_atom": -1.085, "structure_is_from": "the Materials Project"}, {"formula": "CoCO3", "space_group": "R-3c", "share_of_atoms": 0.132, "formation_energy_eV_per_atom": -1.506, "structure_is_from": "the Materials Project"}, {"formula": "C", "share_of_atoms": 0.079}], "energy_above_that_mixture_meV_per_atom": 90}, "measured": ["Measured at 130 K: a = 5.678 Å, b = 15.469 Å, c = 7.846 Å and β = 109.52° (Fu et al., Crystal Growth & Design, 2005; COD 4505124). The relaxed volume is 3.1% smaller. In the measured cell, the relaxed fractional coordinates put every atom but H within 0.07 Å of its measured place, and every H within 0.24 Å. A measured place of H is often rough, above all where it was found with X-rays, which hardly see H and put it too near the atom that it is bonded to.", "Measured: volume 8.55 Å³/atom (130 K, diffraction)."], "notes_on_the_results": {"notes": ["DFT reaches this structure both by itself and after a learned potential has taken the relaxation's first steps. No distortion of lower symmetry was looked for, except any that an order of spins or orbitals brings, so the crystal may be unstable against one.", "The lowest orders that were compared lie within 1 meV per magnetic atom of each other, so in this method the crystal would order only below about 10 K, if at all, unless other pairs of spins couple more strongly.", "Through its 6 O, Co shares corners with 2 P. Through its 3 O, P shares corners with 2 Co. That count leaves out C.", "The strongest bonds, judged by their lengths, form layers, and the shortest contact between those is H–O at 1.54 Å. Between atoms other than H it is O–O at 2.56 Å.", "The formation energy is relative to Co's fitted energy, H₂ molecules, graphite, black P (measured enthalpies usually start from red P or else from white P, which lies higher) and O₂'s fitted energy.", "The magnetic order is undecided, since the lowest states are too close to rank with confidence.", "The gap depends on the order: in r²SCAN+U+rVV10 and on the same k-points, another state, with a net moment of 1.5 μB per formula unit, has a gap that is 0.08 eV narrower.", "Occupations of the d shells' natural orbitals, out of 1 for each spin, with U = 2.3 eV on Co: Co, majority 1.00 × 4, 0.99 and minority 1.00, 0.99, 0.11, 0.09, 0.03.", "The electrons with a U may settle in several states, and this is the lowest that a search found in this cell.", "The band gap is direct, at the zone-boundary point k = (0.5, 0.5, 0). Here k is in the reciprocal axes of the conventional cell."]}, "run_times": {"relaxation_and_ground_state": ["The learned potential PET-OMat, first guess at the structure, which DFT may not use (76 atoms): 24 s on 4 vCPUs (AMD EPYC).", "r²SCAN+U+rVV10 single point, 23 runs: from 7 s (76 atoms, 12 k-points, light settings) to 85 s (152 atoms, 6 k-points, spin-polarised, light settings) on 16 vCPUs, summing to 14 min.", "r²SCAN+U+rVV10 search for the lowest filling of the orbitals, 3 runs (76 atoms, 6 k-points, spin-polarised, light settings): 79 s to 16 min each on 16 vCPUs, summing to 27 min.", "r²SCAN+U+rVV10 relaxation, 5 runs (76 atoms, spin-polarised): from 37 s (10 k-points, 10 steps) to 7.6 min (72 k-points, 2 steps) on 16 vCPUs, summing to 19 min.", "r²SCAN+U+rVV10 single point with band energies, 2 runs (76 atoms, 72 k-points, spin-polarised): 91 s (bands at 37 k-points) and 3.9 min (bands at 70 k-points) on 16 vCPUs.", "Together these used 18 vCPU-hours."]}}